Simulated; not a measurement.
{"formula": "C10H10Cl2N2", "space_group": "C2/c", "property": "orbital make-up of the electronic states", "method": {"name": "r²SCAN+rVV10, with Löwdin's projections of the states", "program": "our DFT code", "known_error": "In our tests on 61 crystals, our DFT code and VASP agreed within 0.05 eV on a centre and 1 point on a share nine times in ten, but another choice of orbitals often changes a share by 10 to 60% of itself, and typically moves a centre by 0.1 eV, or by 0.3 for an early metal's d and 0.7 for a metal's p."}, "notes": ["Our DFT code projects the states on free atoms' orbitals, made orthogonal by Löwdin's method, and our own script averages over energy, so counts and shares are approximate.", "A shell's centre is the mean energy of the middle 80% of its filled states, over all its element's atoms, and its marks are the means around their 10% and 90% points. Its count includes its share of the bonds, so a formally empty shell has one too.", "Energies are from the valence-band top, and states are counted down to −12 eV. A shell may have gaps between its marks, so its centre is a mean and needn't be a level. Weight in a distant band can pull a mark far out, and the centre too.", "The shares of the highest filled and the lowest empty state are means over any states that are degenerate with them. Those within 0.3 eV can differ, since a flatter band nearby can outweigh that state.", "The rest of the states lies in shells that aren't named, such as most elements' outer s, or in no orbital, as between the atoms.", "The remaining notes are on the crystal's structure and ground state.", "In a crystal of molecules, the gap in r²SCAN+rVV10 was typically 35 to 45% narrower than by G₀W₀ in our tests."], "caution": "Some of these results are doubtful; see the notes after them.", "structure": {"cell": {"a": 12.609, "b": 12.094, "c": 6.89, "beta": 113.16}, "sites": [["C", "4e", 0, 0.0773, 0.25], ["C", "4e", 0, 0.1992, 0.25], ["C", "8f", 0.0875, 0.3719, 0.228], ["C", "8f", 0.0904, 0.2581, 0.2288], ["C", "8f", 0.1008, 0.0961, 0.802], ["C", "8f", 0.1031, 0.0178, 0.3037], ["H", "4e", 0, 0.5105, 0.25], ["H", "4e", 0, 0.765, 0.25], ["H", "8f", 0.1522, 0.4244, 0.2093], ["H", "8f", 0.1626, 0.2174, 0.2102], ["H", "8f", 0.1764, 0.1482, 0.8457], ["H", "8f", 0.1858, 0.0588, 0.3466], ["N", "4e", 0, 0.4249, 0.25], ["N", "4e", 0, 0.8508, 0.25], ["Cl", "8f", 0.1524, 0.3625, 0.7772]], "relaxed_in": "r²SCAN+rVV10", "starting_structure": "a measured one from the Crystallography Open Database"}, "values": {"filled_shells": {"C 2p": {"electrons_per_atom": 2.7, "centre_eV": -5.23, "lower_mark_eV": -9.3, "upper_mark_eV": -1.8}, "H 1s": {"electrons_per_atom": 0.6, "centre_eV": -6.34, "lower_mark_eV": -9.9, "upper_mark_eV": -3.9}, "N 2p": {"electrons_per_atom": 3.2, "centre_eV": -6.78, "lower_mark_eV": -10.5, "upper_mark_eV": -2.9}, "Cl 3p": {"electrons_per_atom": 5.7, "centre_eV": -0.34, "lower_mark_eV": -0.8, "upper_mark_eV": -0.1}}, "shares_within_0.3_eV_of_the_valence_band_top_percent": {"Cl 3p": 94, "C 2p": 4, "the rest": 1}, "shares_within_0.3_eV_of_the_conduction_band_bottom_percent": {"C 2p": 72, "N 2p": 23, "Cl 3p": 2, "the rest": 3}, "shares_of_the_highest_filled_state_percent": {"Cl 3p": 95, "C 2p": 4, "the rest": 1}, "shares_of_the_lowest_empty_state_percent": {"C 2p": 74, "N 2p": 22, "Cl 3p": 1, "the rest": 3}}, "ground_state": {"method": "r²SCAN+rVV10", "program": "our DFT code", "energy_above_hull_meV_per_atom": 222, "magnetic_order": "none"}, "notes_on_the_results": {"notes": ["What a shell has below the lowest energy that is counted, as in the 2s bands of N, O and F, is left out, so its count can be short. That limit may run through a band here, so the marks and centres of N 2p may depend on it."]}, "run_times": {"this_property": ["Our DFT code, r²SCAN+rVV10 single point with density of states (48 atoms, 36 k-points, 441-point k-mesh for the density of states): 78 s on 16 vCPUs (Intel Xeon)."]}}